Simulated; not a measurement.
{"formula": "BaPb2P2", "space_group": "R-3m", "property": "band gap", "method": {"name": "HSE06, without phonons or spin–orbit coupling, but for the values that name the coupling", "program": "dft", "known_error": "In our tests on 27 semiconductors to which it gave under 1 eV, HSE06 missed the measured gap by 0.2 eV on average."}, "notes": ["The change that spin–orbit coupling makes to the gap is from HSE06 made self-consistent with it.", "The gap with the coupling is the one to compare with measurement.", "In our tests on 16 gaps under 4 eV, HSE06 with the coupling was 0.2 eV narrower than measured on average, and it can be 1 eV narrower in an ionic crystal."], "caution": "Some of these results are doubtful; see the notes after them.", "structure": {"cell": {"a": 4.255, "c": 28.642}, "sites": [["Ba", "3a", 0, 0, 0], ["Pb", "6c", 0, 0, 0.2144], ["P", "6c", 0, 0, 0.405]], "relaxed_in": "r²SCAN+rVV10", "starting_structure": "a calculated one from the Alexandria database"}, "values": {"band_gap_eV": 0.4, "gap_type": "direct", "valence_top_at": "Γ", "conduction_bottom_at": "Γ", "least_direct_gap_eV": 0.4, "band_gap_with_spin_orbit_eV": 0.19, "least_direct_gap_with_spin_orbit_eV": 0.19}, "ground_state": {"method": "r²SCAN+rVV10", "program": "dft", "energy_above_hull_meV_per_atom": 0, "band_gap_eV": 0.24, "band_gap_with_spin_orbit_eV": 0.0, "magnetic_order": "none"}, "notes_on_the_results": {"notes": ["In so narrow a gap the coupling may have inverted the bands, which this calculation doesn't check."]}, "run_times": {"this_property": ["HSE06 single point with band energies, 2 runs (5 atoms, 100 k-points): 13 s (bands at 2 k-points) and 46 s (bands at 3 k-points) on 16 vCPUs (Intel Xeon).", "HSE06+SOC single point (5 atoms, 100 k-points): 69 s on 16 vCPUs (Intel Xeon).", "HSE06+SOC single point with band energies, 2 runs (5 atoms, 100 k-points, bands at 3 k-points): 2.0 to 2.4 min each on 16 vCPUs (Intel Xeon).", "Together these used 1.7 vCPU-hours."]}}